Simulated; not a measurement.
{"material": "amorphous SiO₂/largely crystalline HfO₂ with an oxide layer of 50% Al and 50% Bi", "family": "dipole layers between amorphous silica and largely crystalline hafnia", "design": {"dopant": "Bi", "codopant": "Al", "share": 50}, "added_cations_1e14_per_cm2": {"Al": 3.63, "Bi": 3.63}, "method": "Learned potentials made this structure. NEP89 quenched the two films, and PET-MAD relaxed them, and then, with every mass set to 25 u, melted the middle of the stack at 5000 K, held it at 3200 K for 4.5 ps, cooled it to 1400 K in 9 ps and then to 100 K, and relaxed it. r²SCAN at 500 eV (PAW, Γ point, dipole correction) then relaxed it for up to 12 steps, towards 0.12 eV/Å. Atoms tagged 0 stayed where the potentials put them, and those tagged 2 moved as one body. The undoped stacks' and crystalline oxides' values were calculated beforehand in the DFT code, with the same PAW files. A threshold shift is the vacuum step of a blank, which is the same stack with a layer of HfO₂, less this stack's.", "check_against_measurements": "This method missed its check: for six elements, differences between mean shifts were 0.32 V off, where 0.25 was allowed and predicting no change gives 0.44. That supports a large change's direction, and not its size. The other quantities are unchecked. Measured with Al alone, in other stacks: +40 mV for each 10¹⁴/cm² (Suarez-Segovia et al., IEEE Electron Device Letters), and +0.12 V for 0.56 nm of its oxide (Zheng et al., IEEE Transactions on Electron Devices, 2022). No measured shift was compared for Bi.", "limits": "There is no silicon channel, gate metal or fixed charge, and the layer was put at the interface by hand. The potentials have no explicit long-range electrostatics. PET-MAD's energies favour large dipoles more than r²SCAN's do, so it probably exaggerates differences between layers. The slab's free faces can set its gap. The melt's height is fixed by an assumed volume for each oxide, which the added thickness mostly repeats.", "note": "This is one small glass. Its step scatters from glass to glass by 0.6 to 1.2 V, depending on the layer, so only the mean of many is a prediction. A state's shares are as the DFT code divides it among the atoms, and another division would give other shares.", "zero_of_the_shifts": "The blank only adds HfO₂ to HfO₂, which should shift nothing, yet its vacuum step lies 0.26 ± 0.05 V from that of the stack with no layer, for an unknown cause. So the zero of these shifts is unsure by about that much, and those from the blank were mostly more negative than the measured ones.", "threshold_shift_of_all_cells_V": {"mean": -0.333, "standard_error": 0.073, "cells": 126, "mean_from_the_stack_with_no_layer": -0.07}, "r2SCAN": {"vacuum_step_hafnia_less_silica_eV": -1.428, "slab_gap_eV": 4.08, "highest_filled_state_shares": {"O": 0.81, "Si": 0.01, "Hf": 0.01, "Bi": 0.16, "Al": 0.02}, "lowest_empty_state_shares": {"O": 0.38, "Si": 0.0, "Hf": 0.61, "Bi": 0.01, "Al": 0.0}, "threshold_shift_V": 0.039, "largest_force_left_eV_per_angstrom": 0.034, "dopants": {"Al": {"effective_coordination_number": 4.36, "oxygen_bond_angstrom": 1.817, "share_of_its_oxygens_on_Si": 0.18, "share_of_its_oxygens_on_Hf": 0.71}, "Bi": {"effective_coordination_number": 3.25, "oxygen_bond_angstrom": 2.136, "share_of_its_oxygens_on_Si": 0.25, "share_of_its_oxygens_on_Hf": 0.5}}, "Si_O_Si_bridges": 44, "oxygens_on_one_Si": 8, "O_O_bonds": 0}, "structure_from_the_learned_potentials": {"cell_angstrom": [10.5, 10.5, 29.0], "elements": "O O O Si O O Si Si O O O O O O Si O O Si Si O O O Si O O Si Si Si Si O O O Si Si O O O O O O O O O Si O Si O O O O O O Si Si Si O Si O Si O Si O O Si O Si Si O O O O O O O Hf O O O Hf O O O Hf O O O O Hf Hf Hf O Hf Hf Hf O Hf Hf O Hf O Hf Hf O O O Hf Hf O O O O O Hf O O O Hf O O O Hf Hf O Hf O Hf Hf O O O O O O O O O Hf O O O O O O O O O O Bi Bi O O O Al Al Bi O O O Bi O Al Al O O", "tags": "00101011101100111000011000001111010101111000110011001100011111110000110021212221121112122211212111211121221221111212221222212111111222112222121211111111111111111111", "positions_angstrom": [[1.993, 1.491, 8.853], [4.124, 2.274, 7.456], [3.94, 10.396, 18.074], [9.264, 4.665, 5.932], [8.588, 8.782, 9.988], [5.684, 2.677, 5.424], [4.647, 9.92, 9.493], [3.733, 4.135, 11.115], [8.532, 0.714, 10.497], [8.797, 4.752, 7.486], [0.487, 5.904, 13.036], [0.819, 5.983, 10.08], [2.145, 7.383, 7.916], [10.11, 0.345, 8.608], [6.387, 5.464, 10.502], [2.015, 9.981, 11.782], [3.46, 3.62, 9.634], [0.971, 0.713, 7.845], [4.201, 2.12, 5.85], [4.209, 0.537, 5.488], [8.827, 8.846, 5.941], [4.222, 2.832, 11.968], [8.746, 10.225, 9.216], [0.707, 1.694, 6.563], [6.186, 9.282, 5.921], [2.077, 8.446, 6.683], [9.853, 7.606, 6.251], [4.667, 9.713, 6.309], [5.207, 1.663, 11.355], [6.739, 7.005, 10.474], [7.325, 4.711, 11.601], [6.657, 4.796, 9.035], [0.854, 7.152, 8.881], [7.765, 3.217, 11.158], [7.365, 2.613, 7.555], [4.848, 5.301, 11.007], [4.688, 10.034, 7.897], [3.56, 8.846, 9.984], [2.286, 7.354, 11.767], [0.952, 8.489, 9.844], [4.567, 9.019, 13.28], [10.065, 7.369, 7.877], [2.804, 2.816, 5.277], [7.881, 3.848, 8.473], [4.388, 0.864, 10.208], [9.307, 1.094, 11.896], [1.689, 9.894, 7.288], [1.978, 3.761, 7.554], [9.105, 5.667, 14.955], [6.095, 9.471, 9.983], [3.549, 8.567, 6.008], [7.71, 10.076, 7.944], [6.014, 9.749, 13.207], [0.203, 5.621, 14.683], [2.926, 2.761, 8.423], [8.186, 3.61, 5.258], [1.425, 3.113, 6.169], [7.057, 8.907, 12.281], [1.392, 5.99, 11.67], [0.296, 1.683, 11.73], [7.16, 8.526, 10.725], [8.438, 2.428, 12.38], [6.412, 2.461, 10.662], [2.197, 8.732, 10.861], [9.304, 6.249, 5.515], [7.235, 2.443, 5.933], [7.643, 9.903, 6.334], [7.726, 0.898, 5.642], [8.674, 3.367, 9.8], [2.402, 4.715, 11.81], [0.268, 4.088, 5.598], [0.856, 7.983, 5.7], [8.293, 4.839, 23.689], [4.147, 4.838, 19.981], [1.749, 3.086, 23.313], [0.886, 6.792, 15.698], [8.29, 1.339, 23.685], [0.277, 10.087, 21.928], [9.664, 8.336, 22.214], [7.013, 1.296, 19.893], [4.227, 1.325, 20.15], [0.275, 3.088, 21.926], [7.526, 10.002, 16.393], [6.467, 10.038, 18.245], [3.522, 7.678, 15.661], [3.0, 10.094, 21.73], [6.364, 6.895, 14.255], [1.749, 10.087, 23.315], [1.75, 6.585, 23.309], [7.0, 6.586, 23.317], [6.404, 6.238, 18.79], [2.652, 2.973, 19.524], [4.415, 8.339, 22.211], [10.415, 8.169, 17.151], [3.044, 8.339, 23.681], [8.038, 9.991, 19.69], [5.077, 4.789, 17.941], [1.558, 7.245, 18.111], [6.996, 3.086, 23.314], [1.773, 0.963, 19.601], [8.216, 2.988, 19.601], [7.448, 6.483, 15.775], [0.6, 1.338, 23.741], [0.828, 4.198, 15.155], [3.044, 4.836, 23.68], [9.663, 1.337, 22.214], [0.211, 1.094, 18.279], [5.852, 8.34, 23.742], [5.525, 3.086, 21.923], [4.09, 2.926, 18.092], [6.65, 1.465, 16.682], [1.353, 2.722, 17.804], [5.498, 8.132, 18.518], [3.002, 6.588, 21.725], [6.507, 3.435, 18.682], [5.528, 6.588, 21.927], [4.411, 1.336, 22.214], [0.602, 4.84, 23.739], [9.146, 9.955, 17.973], [8.251, 10.087, 21.73], [6.998, 10.087, 23.314], [9.661, 4.837, 22.214], [8.294, 8.337, 23.687], [5.54, 1.459, 18.481], [0.602, 8.334, 23.74], [2.682, 6.334, 19.66], [8.238, 6.683, 19.586], [3.933, 8.534, 19.995], [9.015, 4.839, 20.021], [9.556, 1.279, 20.028], [9.134, 2.545, 17.827], [8.25, 6.587, 21.731], [0.278, 6.586, 21.92], [5.851, 4.837, 23.738], [6.647, 8.111, 16.76], [1.628, 4.71, 19.697], [4.414, 4.837, 22.209], [5.849, 1.336, 23.74], [2.996, 3.082, 21.726], [3.042, 1.338, 23.689], [4.021, 6.662, 18.076], [8.247, 3.09, 21.73], [9.44, 8.323, 20.093], [5.53, 10.088, 21.921], [6.884, 8.321, 19.975], [9.262, 8.828, 15.547], [1.087, 10.475, 14.445], [2.879, 10.446, 16.023], [1.936, 1.196, 12.897], [8.972, 6.919, 17.678], [6.342, 4.957, 16.366], [9.238, 10.421, 12.961], [9.865, 10.21, 14.548], [3.224, 10.313, 19.792], [8.159, 2.767, 15.949], [3.05, 4.872, 16.674], [2.7, 1.999, 15.555], [9.036, 0.88, 15.61], [4.332, 7.028, 13.844], [1.06, 10.029, 17.212], [2.023, 3.454, 16.262], [2.572, 6.608, 16.674], [5.692, 0.717, 12.546], [6.627, 10.009, 14.659]]}, "structure_after_r2SCAN": {"cell_angstrom": [10.5, 10.5, 29.0], "elements": "O O O Si O O Si Si O O O O O O Si O O Si Si O O O Si O O Si Si Si Si O O O Si Si O O O O O O O O O Si O Si O O O O O O Si Si Si O Si O Si O Si O O Si O Si Si O O O O O O O Hf O O O Hf O O O Hf O O O O Hf Hf Hf O Hf Hf Hf O Hf Hf O Hf O Hf Hf O O O Hf Hf O O O O O Hf O O O Hf O O O Hf Hf O Hf O Hf Hf O O O O O O O O O Hf O O O O O O O O O O Bi Bi O O O Al Al Bi O O O Bi O Al Al O O", "tags": "00101011101100111000011000001111010101111000110011001100011111110000110021212221121112122211212111211121221221111212221222212111111222112222121211111111111111111111", "positions_angstrom": [[1.993, 1.491, 8.853], [4.124, 2.274, 7.456], [4.018, 10.324, 17.858], [9.264, 4.665, 5.932], [8.623, 8.773, 9.948], [5.684, 2.677, 5.424], [4.657, 9.898, 9.486], [3.774, 4.127, 11.095], [8.479, 0.717, 10.451], [8.797, 4.752, 7.486], [0.475, 5.858, 12.926], [0.826, 5.955, 10.032], [2.145, 7.383, 7.916], [10.11, 0.345, 8.608], [6.42, 5.45, 10.506], [2.042, 9.961, 11.768], [3.508, 3.615, 9.616], [0.971, 0.713, 7.845], [4.201, 2.12, 5.85], [4.209, 0.537, 5.488], [8.827, 8.846, 5.941], [4.259, 2.829, 11.955], [8.748, 10.222, 9.194], [0.707, 1.694, 6.563], [6.186, 9.282, 5.921], [2.077, 8.446, 6.683], [9.853, 7.606, 6.251], [4.667, 9.713, 6.309], [5.226, 1.652, 11.325], [6.793, 6.98, 10.467], [7.351, 4.684, 11.601], [6.66, 4.786, 9.037], [0.854, 7.152, 8.881], [7.784, 3.193, 11.142], [7.365, 2.613, 7.555], [4.88, 5.3, 11.012], [4.688, 10.034, 7.897], [3.564, 8.824, 9.953], [2.309, 7.318, 11.722], [0.948, 8.476, 9.852], [4.604, 8.939, 13.095], [10.065, 7.369, 7.877], [2.804, 2.816, 5.277], [7.881, 3.848, 8.473], [4.396, 0.846, 10.196], [9.319, 1.075, 11.812], [1.689, 9.894, 7.288], [1.978, 3.761, 7.554], [9.152, 5.552, 14.837], [6.1, 9.426, 9.965], [3.549, 8.567, 6.008], [7.71, 10.076, 7.944], [6.028, 9.706, 13.103], [0.246, 5.531, 14.553], [2.926, 2.761, 8.423], [8.186, 3.61, 5.258], [1.425, 3.113, 6.169], [7.135, 8.906, 12.229], [1.412, 5.959, 11.601], [0.286, 1.685, 11.584], [7.201, 8.504, 10.682], [8.451, 2.388, 12.361], [6.426, 2.454, 10.636], [2.214, 8.716, 10.843], [9.304, 6.249, 5.515], [7.235, 2.443, 5.933], [7.643, 9.903, 6.334], [7.726, 0.898, 5.642], [8.692, 3.364, 9.789], [2.43, 4.694, 11.766], [0.268, 4.088, 5.598], [0.856, 7.983, 5.7], [8.356, 4.771, 23.465], [4.212, 4.768, 19.757], [1.812, 3.018, 23.089], [0.941, 6.7, 15.544], [8.354, 1.272, 23.461], [0.34, 10.02, 21.704], [9.726, 8.269, 21.99], [7.086, 1.238, 19.682], [4.298, 1.256, 19.929], [0.338, 3.021, 21.702], [7.601, 9.951, 16.226], [6.533, 9.981, 18.054], [3.552, 7.65, 15.486], [3.063, 10.026, 21.506], [6.415, 6.823, 14.092], [1.812, 10.019, 23.091], [1.812, 6.518, 23.085], [7.063, 6.519, 23.093], [6.463, 6.17, 18.572], [2.724, 2.907, 19.302], [4.478, 8.271, 21.988], [10.48, 8.107, 16.995], [3.106, 8.271, 23.457], [8.1, 9.929, 19.481], [5.145, 4.72, 17.722], [1.627, 7.189, 17.929], [7.059, 3.019, 23.09], [1.844, 0.892, 19.38], [8.286, 2.924, 19.375], [7.504, 6.417, 15.609], [0.664, 1.27, 23.517], [0.89, 4.102, 14.972], [3.107, 4.769, 23.456], [9.726, 1.269, 21.99], [0.285, 1.029, 18.058], [5.915, 8.273, 23.518], [5.588, 3.018, 21.7], [4.158, 2.861, 17.873], [6.742, 1.422, 16.496], [1.437, 2.651, 17.58], [5.56, 8.073, 18.307], [3.065, 6.521, 21.502], [6.572, 3.375, 18.482], [5.591, 6.521, 21.703], [4.474, 1.269, 21.99], [0.665, 4.772, 23.515], [9.23, 9.889, 17.781], [8.314, 10.02, 21.506], [7.062, 10.02, 23.09], [9.724, 4.77, 21.99], [8.357, 8.269, 23.463], [5.62, 1.403, 18.27], [0.666, 8.267, 23.516], [2.752, 6.257, 19.454], [8.292, 6.611, 19.368], [4.004, 8.477, 19.781], [9.071, 4.772, 19.803], [9.627, 1.22, 19.803], [9.212, 2.505, 17.599], [8.313, 6.52, 21.507], [0.341, 6.519, 21.696], [5.914, 4.769, 23.514], [6.725, 8.051, 16.585], [1.698, 4.638, 19.474], [4.477, 4.769, 21.986], [5.912, 1.269, 23.516], [3.06, 3.015, 21.502], [3.105, 1.271, 23.465], [4.086, 6.596, 17.862], [8.31, 3.023, 21.506], [9.515, 8.249, 19.861], [5.593, 10.02, 21.697], [6.956, 8.251, 19.758], [9.34, 8.751, 15.37], [1.152, 10.478, 14.308], [2.962, 10.367, 15.801], [1.934, 1.246, 12.766], [9.022, 6.855, 17.469], [6.433, 4.86, 16.166], [9.31, 10.367, 12.832], [9.95, 10.137, 14.4], [3.294, 10.25, 19.564], [8.229, 2.726, 15.715], [3.128, 4.815, 16.45], [2.814, 1.937, 15.336], [9.116, 0.814, 15.447], [4.374, 6.958, 13.692], [1.149, 9.962, 17.011], [2.12, 3.378, 16.054], [2.631, 6.546, 16.491], [5.711, 0.7, 12.508], [6.604, 9.948, 14.566]]}, "run_times": ["melt and quench of 2 cells with the learned potential PET-MAD, 64 runs (164 atoms): 3,528 to 5,524 s each on 4 vCPUs (AMD EPYC).", "r²SCAN relaxation, 128 runs (164 atoms): 132 to 892 s each on 16 vCPUs (AMD EPYC, Intel Xeon).", "HSE06 single point, 4 runs (164 atoms): 434 to 742 s each on 16 vCPUs (AMD EPYC, Intel Xeon)."]}